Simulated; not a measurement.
{"material": "Zn₀.₅Mg₀.₅Se/Ge on Ge(110)", "family": "junctions between semiconductors of different families", "design": {"substrate": "Ge", "face": "110", "first": "Zn0.5Mg0.5Se", "second": "Ge"}, "junction": "Zn₀.₅Mg₀.₅Se/Ge on Ge(110)", "substrate": "Ge", "face": "110", "method": "VASP. Each layer is strained to the substrate's lattice and relaxed in r²SCAN+rVV10. Its band edges are HSE06's, plus the shift that spin–orbit coupling gives the valence edge in r²SCAN. A superlattice of the two, relaxed in r²SCAN, lines them up. An alloy's conduction edge is the centre of its lowest unfolded valley. Its valence edge comes from the centre of its cell's three top levels, split again by the standard three-band formula, with its parents' calculated splitting under this strain and the cell's own strength of spin–orbit coupling.", "check_against_measurements": {"summary": "Against 14 measured junctions between families, the barrier for holes missed by 0.38 eV on average and by up to 0.75. Ten have germanium or its tin alloy as one side, six of them from one laboratory, and all ten steps came out too large in size. Only two join a III–V to a II–VI, and both came out about 0.2 eV too small. The other two, with silicon and copper chloride, came out 0.6 eV too small, and silicon-rich layers were left out of these rules after that was seen. Ten were measured on (001), where the offset depends on the interface's make-up, and all were calculated on (110). Barriers for electrons missed by 0.34 on average, their changes were no better than predicting none, and the gaps weren't scored.", "properties": {"barrier for holes": {"bar": "missed, with values 0.38 eV off on average against a bar of 0.34, though its error in a change is 0.17 where predicting no change has 0.49", "least_change_taken_as_resolved": "0.65 eV"}}, "failed": {"barrier for electrons": "an error in a change of 0.34 eV, against a bar of 0.17 and 0.33 for predicting no change"}}, "limits": "The atoms are at rest and the interfaces abrupt. Each layer is taken as coherent and uniform, whether or not it could be grown so. This method's gaps are mostly too small, by up to about 0.3 eV in cubic III–V compounds, 0.5 in cubic II–VI ones and 0.9 in ZnO, so it can close a narrow gap that is really open. Real interfaces between families mix and dope each other, which is left out. Against the centre of the top levels in cells of 256 atoms, in r²SCAN without spin–orbit coupling, an alloy's valence edge was mostly within 0.04 eV, but up to 0.12 too low in alloys of very unlike anions, whose highest, partly localised level lay up to 0.18 above it. The small cell also mixes the valleys, so the conduction edge can lie 0.3 eV above the cell's lowest level, and is then uncertain by about 0.1.", "definition": "A barrier is the step in energy that a carrier meets in passing from the first layer into the second, as the mean of the superlattice's two interfaces. For electrons it is the second layer's conduction edge less the first's, and for holes the first layer's valence edge less the second's.", "barriers_eV": {"HSE06": {"electrons": -0.216, "holes": -1.929}, "HSE06 with spin–orbit coupling": {"electrons": -0.216, "holes": -1.933}}, "alignment_as_calculated": "of type I, with both carriers in the second layer, though its smaller barrier is near enough to zero for the method's error to change the type", "first_layer": {"material": "Zn0.5Mg0.5Se", "cell": "one special quasirandom structure of 32 atoms", "unstrained_a_by_Vegards_law_A": 5.791, "mean_strain_in_plane_percent": -2.43, "strain_along_growth_axis_percent": 2.2, "mean_tensile_stress_in_plane_GPa": -2.4, "mean_bond_lengths_A": {"Mg–Se": 2.534, "Zn–Se": 2.441}, "band_gap_eV": {"HSE06": 2.958, "HSE06 with spin–orbit coupling": 2.866}, "HSE06_valleys_above_conduction_edge_eV": {"Γ": [0.0], "X": [0.92, 0.93, 0.71], "Δ": [1.09, 1.09, 0.9], "L": [1.46, 1.47, 1.15, 1.13]}, "splitting_of_top_two_valence_bands_from_its_parents_under_this_strain_eV": 0.138, "small_cells_own_highest_level_above_the_valence_edge_eV": 0.007, "structure_before_relaxing": {"cell_A": [[7.99, 0.0, 0.0], [0.0, 11.3, 0.0], [0.0, 0.0, 8.312]], "symbols": ["Zn", "Se", "Zn", "Se", "Mg", "Se", "Zn", "Se", "Zn", "Se", "Zn", "Se", "Zn", "Se", "Mg", "Se", "Mg", "Se", "Zn", "Se", "Mg", "Se", "Mg", "Se", "Zn", "Se", "Mg", "Se", "Mg", "Se", "Mg", "Se"], "positions_A": [[0.0, 0.0, 1.039], [0.0, 1.412, 3.117], [1.998, 2.825, 3.117], [1.998, 4.238, 1.039], [0.0, 0.0, 5.195], [0.0, 1.412, 7.273], [1.998, 2.825, 7.273], [1.998, 4.238, 5.195], [0.0, 5.65, 1.039], [0.0, 7.062, 3.117], [1.998, 8.475, 3.117], [1.998, 9.888, 1.039], [0.0, 5.65, 5.195], [0.0, 7.062, 7.273], [1.998, 8.475, 7.273], [1.998, 9.888, 5.195], [3.995, 0.0, 1.039], [3.995, 1.412, 3.117], [5.993, 2.825, 3.117], [5.993, 4.238, 1.039], [3.995, 0.0, 5.195], [3.995, 1.412, 7.273], [5.993, 2.825, 7.273], [5.993, 4.238, 5.195], [3.995, 5.65, 1.039], [3.995, 7.062, 3.117], [5.993, 8.475, 3.117], [5.993, 9.888, 1.039], [3.995, 5.65, 5.195], [3.995, 7.062, 7.273], [5.993, 8.475, 7.273], [5.993, 9.888, 5.195]]}, "structure_after_relaxing": {"cell_A": [[7.99, 0.0, 0.0], [0.0, 11.3, 0.0], [0.0, 0.0, 8.37]], "symbols": ["Zn", "Se", "Zn", "Se", "Mg", "Se", "Zn", "Se", "Zn", "Se", "Zn", "Se", "Zn", "Se", "Mg", "Se", "Mg", "Se", "Zn", "Se", "Mg", "Se", "Mg", "Se", "Zn", "Se", "Mg", "Se", "Mg", "Se", "Mg", "Se"], "positions_A": [[0.027, 0.053, 1.069], [0.001, 1.453, 3.071], [1.97, 2.887, 3.121], [1.994, 4.213, 1.051], [0.013, 0.055, 5.214], [0.054, 1.388, 7.393], [1.972, 2.878, 7.354], [1.944, 4.143, 5.236], [0.025, 5.644, 1.065], [0.053, 6.968, 3.135], [1.97, 8.457, 3.116], [1.945, 9.857, 1.111], [0.031, 5.63, 5.198], [0.006, 6.893, 7.316], [1.983, 8.458, 7.34], [1.994, 9.792, 5.165], [3.968, 0.082, 1.084], [3.996, 1.535, 3.151], [6.022, 2.889, 3.111], [5.994, 4.283, 1.118], [3.967, 0.068, 5.219], [3.947, 1.466, 7.332], [6.022, 2.909, 7.344], [6.055, 4.21, 5.158], [3.968, 5.64, 1.076], [3.935, 7.031, 3.074], [6.007, 8.476, 3.1], [6.043, 9.935, 1.033], [3.979, 5.645, 5.212], [3.999, 6.953, 7.392], [6.017, 8.458, 7.34], [5.983, 9.854, 5.226]]}}, "second_layer": {"material": "Ge", "cell": "four atoms", "unstrained_a_by_Vegards_law_A": 5.65, "mean_strain_in_plane_percent": 0.0, "strain_along_growth_axis_percent": -0.0, "mean_tensile_stress_in_plane_GPa": -0.1, "mean_bond_lengths_A": {"Ge–Ge": 2.447}, "band_gap_eV": {"HSE06": 0.812, "HSE06 with spin–orbit coupling": 0.716}, "HSE06_valleys_above_conduction_edge_eV": {"L": [-0.0, -0.0, 0.0, 0.0], "Γ": [0.09], "Δ": [0.24, 0.24, 0.24], "X": [0.44, 0.44, 0.44]}, "r2SCAN_splitting_of_top_two_valence_bands_eV": 0.0, "structure_before_relaxing": {"cell_A": [[3.995, 0.0, 0.0], [0.0, 5.65, 0.0], [0.0, 0.0, 3.995]], "symbols": ["Ge", "Ge", "Ge", "Ge"], "positions_A": [[0.0, 0.0, 0.999], [0.0, 1.412, 2.996], [1.998, 2.825, 2.996], [1.998, 4.238, 0.999]]}, "structure_after_relaxing": {"cell_A": [[3.995, 0.0, 0.0], [0.0, 5.65, 0.0], [0.0, 0.0, 3.995]], "symbols": ["Ge", "Ge", "Ge", "Ge"], "positions_A": [[0.0, 0.0, 0.999], [0.0, 1.412, 2.996], [1.998, 2.825, 2.996], [1.998, 4.238, 0.999]]}}, "superlattice_before_relaxing": {"cell_A": [[7.99, 0.0, 0.0], [0.0, 11.3, 0.0], [0.0, 0.0, 32.721]], "symbols": ["Zn", "Se", "Zn", "Se", "Mg", "Se", "Zn", "Se", "Zn", "Se", "Zn", "Se", "Zn", "Se", "Mg", "Se", "Mg", "Se", "Zn", "Se", "Mg", "Se", "Mg", "Se", "Zn", "Se", "Mg", "Se", "Mg", "Se", "Mg", "Se", "Zn", "Se", "Zn", "Se", "Mg", "Se", "Zn", "Se", "Zn", "Se", "Zn", "Se", "Zn", "Se", "Mg", "Se", "Mg", "Se", "Zn", "Se", "Mg", "Se", "Mg", "Se", "Zn", "Se", "Mg", "Se", "Mg", "Se", "Mg", "Se", "Ge", "Ge", "Ge", "Ge", "Ge", "Ge", "Ge", "Ge", "Ge", "Ge", "Ge", "Ge", "Ge", "Ge", "Ge", "Ge", "Ge", "Ge", "Ge", "Ge", "Ge", "Ge", "Ge", "Ge", "Ge", "Ge", "Ge", "Ge", "Ge", "Ge", "Ge", "Ge", "Ge", "Ge", "Ge", "Ge", "Ge", "Ge", "Ge", "Ge", "Ge", "Ge", "Ge", "Ge", "Ge", "Ge", "Ge", "Ge", "Ge", "Ge", "Ge", "Ge", "Ge", "Ge", "Ge", "Ge", "Ge", "Ge", "Ge", "Ge", "Ge", "Ge", "Ge", "Ge"], "positions_A": [[0.027, 0.053, 1.069], [0.001, 1.453, 3.071], [1.97, 2.887, 3.121], [1.994, 4.213, 1.051], [0.013, 0.055, 5.214], [0.054, 1.388, 7.393], [1.972, 2.878, 7.354], [1.944, 4.143, 5.236], [0.025, 5.644, 1.065], [0.053, 6.968, 3.135], [1.97, 8.457, 3.116], [1.945, 9.857, 1.111], [0.031, 5.63, 5.198], [0.006, 6.893, 7.316], [1.983, 8.458, 7.34], [1.994, 9.792, 5.165], [3.968, 0.082, 1.084], [3.996, 1.535, 3.151], [6.022, 2.889, 3.111], [5.994, 4.283, 1.118], [3.967, 0.068, 5.219], [3.947, 1.466, 7.332], [6.022, 2.909, 7.344], [6.055, 4.21, 5.158], [3.968, 5.64, 1.076], [3.935, 7.031, 3.074], [6.007, 8.476, 3.1], [6.043, 9.935, 1.033], [3.979, 5.645, 5.212], [3.999, 6.953, 7.392], [6.017, 8.458, 7.34], [5.983, 9.854, 5.226], [0.027, 0.053, 9.439], [0.001, 1.453, 11.441], [1.97, 2.887, 11.491], [1.994, 4.213, 9.421], [0.013, 0.055, 13.585], [0.054, 1.388, 15.764], [1.972, 2.878, 15.724], [1.944, 4.143, 13.606], [0.025, 5.644, 9.436], [0.053, 6.968, 11.506], [1.97, 8.457, 11.486], [1.945, 9.857, 9.482], [0.031, 5.63, 13.569], [0.006, 6.893, 15.686], [1.983, 8.458, 15.71], [1.994, 9.792, 13.536], [3.968, 0.082, 9.454], [3.996, 1.535, 11.522], [6.022, 2.889, 11.482], [5.994, 4.283, 9.488], [3.967, 0.068, 13.589], [3.947, 1.466, 15.702], [6.022, 2.909, 15.714], [6.055, 4.21, 13.528], [3.968, 5.64, 9.446], [3.935, 7.031, 11.444], [6.007, 8.476, 11.47], [6.043, 9.935, 9.404], [3.979, 5.645, 13.582], [3.999, 6.953, 15.762], [6.017, 8.458, 15.71], [5.983, 9.854, 13.596], [7.99, 0.0, 17.739], [7.99, 1.412, 19.737], [1.998, 2.825, 19.737], [1.998, 4.238, 17.739], [7.99, 0.0, 21.735], [7.99, 1.412, 23.732], [1.998, 2.825, 23.732], [1.998, 4.238, 21.735], [7.99, 0.0, 25.73], [7.99, 1.412, 27.727], [1.998, 2.825, 27.727], [1.998, 4.238, 25.73], [7.99, 0.0, 29.725], [7.99, 1.412, 31.722], [1.998, 2.825, 31.722], [1.998, 4.238, 29.725], [7.99, 5.65, 17.739], [7.99, 7.062, 19.737], [1.998, 8.475, 19.737], [1.998, 9.888, 17.739], [7.99, 5.65, 21.735], [7.99, 7.062, 23.732], [1.998, 8.475, 23.732], [1.998, 9.888, 21.735], [7.99, 5.65, 25.73], [7.99, 7.062, 27.727], [1.998, 8.475, 27.727], [1.998, 9.888, 25.73], [7.99, 5.65, 29.725], [7.99, 7.062, 31.722], [1.998, 8.475, 31.722], [1.998, 9.888, 29.725], [3.995, 0.0, 17.739], [3.995, 1.412, 19.737], [5.993, 2.825, 19.737], [5.993, 4.238, 17.739], [3.995, 0.0, 21.735], [3.995, 1.412, 23.732], [5.993, 2.825, 23.732], [5.993, 4.238, 21.735], [3.995, 0.0, 25.73], [3.995, 1.412, 27.727], [5.993, 2.825, 27.727], [5.993, 4.238, 25.73], [3.995, 0.0, 29.725], [3.995, 1.412, 31.722], [5.993, 2.825, 31.722], [5.993, 4.238, 29.725], [3.995, 5.65, 17.739], [3.995, 7.062, 19.737], [5.993, 8.475, 19.737], [5.993, 9.888, 17.739], [3.995, 5.65, 21.735], [3.995, 7.062, 23.732], [5.993, 8.475, 23.732], [5.993, 9.888, 21.735], [3.995, 5.65, 25.73], [3.995, 7.062, 27.727], [5.993, 8.475, 27.727], [5.993, 9.888, 25.73], [3.995, 5.65, 29.725], [3.995, 7.062, 31.722], [5.993, 8.475, 31.722], [5.993, 9.888, 29.725]]}, "superlattice_after_relaxing": {"cell_A": [[7.99, 0.0, 0.0], [0.0, 11.3, 0.0], [0.0, 0.0, 32.721]], "symbols": ["Zn", "Se", "Zn", "Se", "Mg", "Se", "Zn", "Se", "Zn", "Se", "Zn", "Se", "Zn", "Se", "Mg", "Se", "Mg", "Se", "Zn", "Se", "Mg", "Se", "Mg", "Se", "Zn", "Se", "Mg", "Se", "Mg", "Se", "Mg", "Se", "Zn", "Se", "Zn", "Se", "Mg", "Se", "Zn", "Se", "Zn", "Se", "Zn", "Se", "Zn", "Se", "Mg", "Se", "Mg", "Se", "Zn", "Se", "Mg", "Se", "Mg", "Se", "Zn", "Se", "Mg", "Se", "Mg", "Se", "Mg", "Se", "Ge", "Ge", "Ge", "Ge", "Ge", "Ge", "Ge", "Ge", "Ge", "Ge", "Ge", "Ge", "Ge", "Ge", "Ge", "Ge", "Ge", "Ge", "Ge", "Ge", "Ge", "Ge", "Ge", "Ge", "Ge", "Ge", "Ge", "Ge", "Ge", "Ge", "Ge", "Ge", "Ge", "Ge", "Ge", "Ge", "Ge", "Ge", "Ge", "Ge", "Ge", "Ge", "Ge", "Ge", "Ge", "Ge", "Ge", "Ge", "Ge", "Ge", "Ge", "Ge", "Ge", "Ge", "Ge", "Ge", "Ge", "Ge", "Ge", "Ge", "Ge", "Ge", "Ge", "Ge"], "positions_A": [[0.025, 0.022, 0.966], [-0.001, 1.281, 3.082], [1.968, 2.707, 3.099], [2.0, 4.146, 1.077], [0.024, -0.113, 5.207], [0.051, 1.214, 7.374], [1.975, 2.69, 7.323], [1.945, 3.961, 5.221], [0.017, 5.631, 0.995], [0.053, 6.772, 3.187], [1.97, 8.241, 3.102], [1.919, 9.723, 1.12], [0.024, 5.433, 5.225], [-0.001, 6.724, 7.314], [1.974, 8.284, 7.295], [1.996, 9.624, 5.127], [3.979, -0.077, 1.114], [3.997, 1.363, 3.182], [6.023, 2.712, 3.057], [5.996, 4.168, 1.065], [3.971, -0.115, 5.23], [3.95, 1.281, 7.331], [6.018, 2.723, 7.298], [6.043, 4.029, 5.118], [3.984, 5.632, 0.977], [3.95, 6.854, 3.108], [6.026, 8.273, 3.11], [6.072, 9.78, 1.042], [3.971, 5.462, 5.217], [3.995, 6.793, 7.372], [6.016, 8.288, 7.303], [5.993, 9.693, 5.199], [0.024, -0.13, 9.41], [-0.001, 1.274, 11.407], [1.972, 2.702, 11.437], [1.997, 4.034, 9.381], [0.025, -0.12, 13.545], [0.071, 1.263, 15.723], [1.978, 2.837, 15.785], [1.944, 3.937, 13.551], [0.023, 5.458, 9.414], [0.052, 6.78, 11.484], [1.971, 8.267, 11.405], [1.944, 9.681, 9.422], [0.03, 5.409, 13.532], [-0.001, 6.791, 15.609], [1.979, 8.381, 15.64], [1.993, 9.622, 13.43], [3.97, -0.105, 9.44], [3.994, 1.342, 11.513], [6.015, 2.701, 11.411], [5.991, 4.102, 9.43], [3.961, -0.123, 13.584], [3.917, 1.287, 15.73], [6.002, 2.746, 15.648], [6.038, 4.021, 13.453], [3.97, 5.463, 9.412], [3.942, 6.852, 11.414], [6.016, 8.292, 11.415], [6.041, 9.755, 9.363], [3.96, 5.444, 13.53], [3.993, 6.84, 15.691], [6.008, 8.38, 15.654], [5.988, 9.702, 13.505], [7.993, 0.047, 17.917], [7.984, 1.63, 19.777], [1.996, 3.023, 19.777], [1.992, 4.296, 17.692], [7.986, 0.183, 21.758], [7.99, 1.606, 23.751], [1.997, 3.019, 23.766], [1.997, 4.434, 21.769], [7.993, 0.193, 25.748], [7.993, 1.595, 27.748], [2.002, 3.005, 27.767], [1.999, 4.425, 25.769], [7.993, 0.197, 29.749], [8.002, 1.499, 31.81], [2.009, 2.888, 31.634], [1.997, 4.451, 29.752], [7.98, 5.677, 17.874], [7.992, 7.282, 19.739], [1.995, 8.692, 19.773], [1.99, 9.958, 17.691], [7.988, 5.843, 21.736], [7.992, 7.253, 23.744], [1.998, 8.666, 23.779], [1.997, 10.076, 21.783], [7.993, 5.841, 25.745], [7.993, 7.259, 27.739], [2.003, 8.665, 27.775], [2.0, 10.081, 25.774], [7.992, 5.853, 29.734], [7.992, 7.109, 31.823], [1.992, 8.509, 31.658], [2.005, 10.092, 29.775], [3.986, 0.044, 17.905], [3.997, 1.625, 19.769], [5.99, 3.039, 19.785], [5.986, 4.296, 17.697], [3.997, 0.184, 21.753], [3.997, 1.608, 23.744], [5.995, 3.02, 23.777], [5.991, 4.432, 21.784], [3.996, 0.194, 25.738], [3.998, 1.591, 27.739], [5.994, 3.006, 27.771], [5.996, 4.428, 25.776], [3.999, 0.213, 29.752], [3.995, 1.498, 31.821], [5.992, 2.882, 31.646], [6.0, 4.443, 29.759], [3.994, 5.673, 17.907], [3.987, 7.281, 19.759], [5.989, 8.69, 19.756], [5.994, 9.974, 17.679], [3.996, 5.845, 21.752], [3.995, 7.255, 23.754], [5.994, 8.664, 23.773], [5.991, 10.066, 21.774], [3.996, 5.838, 25.75], [3.999, 7.251, 27.744], [5.993, 8.667, 27.759], [5.994, 10.083, 25.764], [4.0, 5.852, 29.744], [3.998, 7.125, 31.827], [6.002, 8.509, 31.63], [5.992, 10.091, 29.755]]}, "run_times": ["r²SCAN+rVV10 relaxation of a strained layer in VASP, 2 runs (4 to 32 atoms): 65 to 1,926 s each on 16 vCPUs (AMD EPYC, Intel Xeon).", "r²SCAN and HSE06 levels of a strained layer in VASP, 2 runs (4 to 32 atoms): 246 to 1,746 s each on 16 vCPUs (AMD EPYC, Intel Xeon).", "r²SCAN levels of a strained layer, without and with spin–orbit coupling, in VASP, 2 runs (4 to 32 atoms): 62 to 573 s each on 16 vCPUs (AMD EPYC, Intel Xeon).", "r²SCAN relaxation of the superlattice in VASP (128 atoms): 4,383 s on 60 vCPUs (AMD EPYC)."]}